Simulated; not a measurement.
{"formula": "Li2BeF4", "space_group": "R-3", "property": "relaxed structure and ground state", "method": {"name": "optB88-vdW", "program": "VASP 6.6.1", "in_general": "The crystal is relaxed with density functional theory in VASP, a plane-wave PAW code, using optB88-vdW, a nonlocal van der Waals functional, with spin. DFT starts from a learned potential's guess (PET-MAD or PET-OMat) where that lies near the starting structure, and from the starting structure too where the guess goes far. A few collinear magnetic orders are tried wherever a moment survives, and the relaxation keeps the starting symmetry unless such an order lowers it. All this is at 0 K, for perfectly ordered crystals, without zero-point energy, spin–orbit coupling or a Hubbard U. VASP gives the energies, forces and stresses, and our own optimiser moves the atoms and the cell, with the stress corrected for the finite cutoff."}, "structure": {"cell": {"a": 13.35, "c": 8.941}, "sites": [["Li", "18f", 0.0168, 0.2075, 0.085], ["Li", "18f", 0.0209, 0.2148, 0.4184], ["Be", "18f", 0.0155, 0.2118, 0.7503], ["F", "18f", 0.0058, 0.3239, 0.7513], ["F", "18f", 0.0757, 0.2038, 0.8964], ["F", "18f", 0.0825, 0.2096, 0.6065], ["F", "18f", 0.1052, 0.2162, 0.2521]], "relaxed_in": "optB88-vdW", "starting_structure": "a measured one from the Crystallography Open Database", "before_relaxation": {"space_group": "R-3", "cell": {"a": 13.29, "c": 8.91}, "sites": [["Li", "18f", 0.0163, 0.2073, 0.0849], ["Li", "18f", 0.0215, 0.2154, 0.4184], ["Be", "18f", 0.0155, 0.2117, 0.7507], ["F", "18f", 0.0059, 0.3232, 0.7514], ["F", "18f", 0.075, 0.2035, 0.8959], ["F", "18f", 0.0818, 0.2092, 0.6077], ["F", "18f", 0.1058, 0.2163, 0.2519]]}}, "values": {"volume_Å3_per_atom": 10.95, "density_g_per_cm3": 2.14, "formation_energy_eV_per_atom": -3.321, "band_gap_eV": 7.68, "least_direct_gap_eV": 7.68, "magnetic_order": "none"}, "measured": ["Measured at an unlisted temperature: a = 13.290 Å and c = 8.910 Å (Burns and Gordon, Acta Crystallographica 20, 135, 1966; COD 2310361). The relaxed volume is 1.3% larger. In the measured cell, the relaxed fractional coordinates put every atom within 0.02 Å of its measured place."], "notes_on_the_results": {"notes": ["Relaxed Li₂BeF₄: space group R-3, 42 atoms in the primitive cell, 10.95 Å³ per atom, 2.14 g/cm³", "Neighbours: Li1 and Li2 have 4 F at 1.85 to 1.89 Å [LiF₄ tetrahedron, angles 104 to 117°]. Be has 4 F (3 at 1.57 and 1 at 1.58 Å) [BeF₄ tetrahedron]. F1, F2, F3 and F4 have 1 Be at 1.57 to 1.58 Å and 2 Li at 1.85 to 1.89 Å. The shortest Li–Be distance is 2.97 Å, Li–Li 2.98 Å and Be–Be 3.99 Å.", "Formation energy: −3.321 eV per atom, from bcc Li (space group Im-3m), hcp Be (space group P6_3/mmc) and F₂ molecules.", "Magnetism: no moments survive from a start with parallel spins.", "Band gap (optB88-vdW): 7.68 eV, direct, at Γ. The valence bands are as high at a point near k = (0.07, 0, 0.27), to within 0.01 eV. Here k is in the reciprocal axes of the conventional cell."]}, "run_times": {"this_calculation": ["The learned potential PET-MAD, first guess at the structure, which DFT may not use (42 atoms): 11 s on 4 vCPUs (AMD EPYC).", "VASP, optB88-vdW single point, 2 runs (42 atoms): 2.6 min (54 k-points) and 2.8 min (3×3×3 k-mesh, spin-polarised, light settings) on 32 vCPUs (AMD EPYC).", "The learned potential PET-OMat, finite-difference Hessian to precondition DFT's relaxation (42 atoms): 12 s on 4 vCPUs (AMD EPYC).", "VASP, optB88-vdW relaxation (42 atoms, 3×3×3 k-mesh, 3 steps): 4.0 min on 32 vCPUs (AMD EPYC).", "VASP, optB88-vdW single point with band energies (42 atoms, 3×3×3 k-mesh, bands at 69 k-points): 10 min on 32 vCPUs (AMD EPYC).", "Together these used 10 vCPU-hours."]}}